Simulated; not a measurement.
{"formula": "ZrC", "space_group": "Fm-3m", "property": "the elastic constants, and the bulk, shear and Young's moduli", "method": {"name": "small strains, starting from the crystal as relaxed in vdW-DF-cx", "program": "VASP 6.6.1", "run_in": "vdW-DF-cx", "as_run": ["VASP strained the relaxed crystal, in vdW-DF-cx."], "in_general": "The cell is strained slightly along each independent direction, its atoms are relaxed, and the elastic constants are read from the stresses, in the ground state's own method and magnetic order. The moduli are Hill's means for a dense polycrystal at 0 K. They say how a perfect crystal gives at first, and nothing of when it yields or breaks. Our DFT code, VASP or ABINIT gives the forces and stresses, and our own scripts fit the constants to them. Outside our DFT code they also relax the atoms, and they correct VASP's stress for its cutoff."}, "notes": ["VASP strained the relaxed crystal, in vdW-DF-cx."], "structure": {"cell": {"a": 4.682}, "sites": [["Zr", "4a", 0, 0, 0], ["C", "4b", 0.5, 0.5, 0.5]], "relaxed_in": "vdW-DF-cx", "starting_structure": "a measured one from the Crystallography Open Database"}, "values": {"bulk_modulus_in_GPa": 234, "shear_modulus_in_GPa": 170, "Young's_modulus_in_GPa": 410}, "notes_on_the_results": {"notes": ["Elastic constants in GPa (atoms relaxed under strains of about 2%): C₁₁ = 498, C₁₂ = 102, C₄₄ = 153.", "A polycrystal, by Hill's mean: bulk modulus 234 GPa, shear modulus 170 GPa, Young's modulus 410 GPa, Poisson's ratio 0.21."]}, "run_times": {"this_calculation": ["The learned potential PET-OMat, finite-difference Hessian to precondition DFT's relaxation, 2 runs (2 atoms): 1 s each on 4 vCPUs (AMD EPYC).", "VASP, vdW-DF-cx relaxation in a fixed cell for the elastic constants, 2 runs (2 atoms, 25×25×25 k-mesh, 1 step): 2.0 to 2.1 min each on 16 vCPUs (AMD EPYC).", "Together these used 66 vCPU-minutes."]}}